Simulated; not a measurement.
{"series": "Cr adatoms on Si(100), with different endings", "what_changes": "the surface's ending", "about": "These values are gathered from the members' own records, and the series may have further members that aren't given here. A pair of members is compared in the methods that have both. The methods disagree on it if two put it in opposite orders, each by more than any stated margin, and it's otherwise too close to tell if one is within that margin. Signs are counted likewise. A percentage is null where the mean size is within the margin. Agreement between methods doesn't show that they're right.", "quantities": [{"quantity": "barrier for hopping, in the easiest direction, in eV", "methods_and_checks": ["Plane-wave PAW in the DFT code. Sites and paths were searched on a learned potential that was corrected to each member's first method, and were converged in every semilocal one, while any hybrid's values are single points. A barrier for hopping is the highest saddle on the lowest route that was found from the adatom's lowest site to a copy of it, less that site's energy. On flat faces, mostly of metals, r²SCAN+rVV10's barriers have a median error of 26% against 87 measurements, which misses our mark of 20%. Only 9 of them weren't on metals."], "members": [{"member": "Si(100)-(2×1), with one Cl on each dimer atom", "note": "Its own record lists a doubt, and the adatom is only metastable on the surface. A rearranged structure has an adsorption energy of -2.27 eV in r²SCAN+rVV10.", "r²SCAN+rVV10": 0.19, "rev-vdW-DF2": 0.15, "PBEsol": 0.126, "HSE06": 0.246}, {"member": "Si(100)-(2×1), with one H on each dimer atom", "note": "Its own record lists a doubt, and the adatom is only metastable on the surface. The search's lowest site opens no bond of the surface's caps. A separate start, with the atom inside one of the surface's bonds to H, ended with one Si–H bond open, 0.39 eV higher in r²SCAN+rVV10. That is only a local minimum, and other such structures, which can be far lower, weren't sought.", "r²SCAN+rVV10": 0.329, "rev-vdW-DF2": 0.515, "PBEsol": 0.797, "HSE06": 0.167}, {"member": "bare Si(100), with buckled dimers (p(2×2))", "note": "Its own record lists a doubt, and the adatom is only metastable on the surface. A rearranged structure has an adsorption energy of -3.56 eV in r²SCAN+rVV10.", "r²SCAN+rVV10": 0.431, "rev-vdW-DF2": 0.481, "PBEsol": 0.621, "HSE06": 0.425}], "agreement": {"margin": 0.02, "all methods": {"on_each_member's_sign": {"agree": 3, "disagree": 0}, "on_each_pair's_order": {"agree": 1, "disagree": 2}}, "rev-vdW-DF2 against r²SCAN+rVV10": {"on_each_member's_sign": {"agree": 3, "disagree": 0}, "on_each_pair's_order": {"agree": 2, "disagree": 1}, "mean_difference": 0.0653, "mean_absolute_difference_as_percent_of_the_mean_size": 29.1, "mean_absolute_difference_in_changes_between_members_as_percent_of_their_mean_size": 93.8}, "PBEsol against r²SCAN+rVV10": {"on_each_member's_sign": {"agree": 3, "disagree": 0}, "on_each_pair's_order": {"agree": 2, "disagree": 1}, "mean_difference": 0.198, "mean_absolute_difference_as_percent_of_the_mean_size": 76.0, "mean_absolute_difference_in_changes_between_members_as_percent_of_their_mean_size": 220.7}, "HSE06 against r²SCAN+rVV10": {"on_each_member's_sign": {"agree": 3, "disagree": 0}, "on_each_pair's_order": {"agree": 2, "disagree": 1}, "mean_difference": -0.0373, "mean_absolute_difference_as_percent_of_the_mean_size": 23.6, "mean_absolute_difference_in_changes_between_members_as_percent_of_their_mean_size": 90.5}}}, {"quantity": "adsorption energy, in eV", "methods_and_checks": ["Plane-wave PAW in the DFT code. Sites and paths were searched on a learned potential that was corrected to each member's first method, and were converged in every semilocal one, while any hybrid's values are single points. An adsorption energy is from the clean slab and the free atom, and is negative where the atom binds. Against 26 measured adsorption energies of metal atoms, nearly all on metals, r²SCAN+rVV10's median error is 26% (0.53 eV; always guessing the measured median gives 15%), and it binds too strongly in 21. That misses our mark of 10%."], "members": [{"member": "Si(100)-(2×1), with one Cl on each dimer atom", "note": "Its own record lists a doubt, and the adatom is only metastable on the surface. A rearranged structure has an adsorption energy of -2.27 eV in r²SCAN+rVV10.", "r²SCAN+rVV10": -1.944, "rev-vdW-DF2": -1.848, "PBEsol": -2.398, "HSE06+D3(BJ)": -2.023}, {"member": "Si(100)-(2×1), with one H on each dimer atom", "note": "Its own record lists a doubt, and the adatom is only metastable on the surface. The search's lowest site opens no bond of the surface's caps. A separate start, with the atom inside one of the surface's bonds to H, ended with one Si–H bond open, 0.39 eV higher in r²SCAN+rVV10. That is only a local minimum, and other such structures, which can be far lower, weren't sought.", "r²SCAN+rVV10": -1.535, "rev-vdW-DF2": -1.686, "PBEsol": -2.274, "HSE06+D3(BJ)": -1.519}, {"member": "Si(100)-(2×1), with one OH and one H on each dimer, and every OH on the same side of the row", "note": "Its own record lists a doubt, and the adatom is only metastable on the surface. The search's lowest site opens no bond of the surface's caps. A separate start, with the atom inside one of the surface's bonds to H, ended with one O–H bond open, 0.49 eV lower in r²SCAN+rVV10. So any barriers are those of a metastable adatom (though in PBEsol the search's site stays the lower), and the barrier to that reaction wasn't calculated. Any adsorption energy in this series is that of the opened structure in r²SCAN+rVV10 and rev-vdW-DF2, and otherwise the site's.", "r²SCAN+rVV10": -2.172, "rev-vdW-DF2": -2.214, "PBEsol": -2.352}, {"member": "bare Si(100), with buckled dimers (p(2×2))", "note": "Its own record lists a doubt, and the adatom is only metastable on the surface. A rearranged structure has an adsorption energy of -3.56 eV in r²SCAN+rVV10.", "r²SCAN+rVV10": -2.883, "rev-vdW-DF2": -2.828, "PBEsol": -3.376, "HSE06+D3(BJ)": -2.471}], "agreement": {"margin": 0.02, "all methods": {"on_each_member's_sign": {"agree": 4, "disagree": 0}, "on_each_pair's_order": {"agree": 5, "disagree": 1}}, "rev-vdW-DF2 against r²SCAN+rVV10": {"on_each_member's_sign": {"agree": 4, "disagree": 0}, "on_each_pair's_order": {"agree": 6, "disagree": 0}, "mean_difference": -0.0105, "mean_absolute_difference_as_percent_of_the_mean_size": 4.0, "mean_absolute_difference_in_changes_between_members_as_percent_of_their_mean_size": 19.6}, "PBEsol against r²SCAN+rVV10": {"on_each_member's_sign": {"agree": 4, "disagree": 0}, "on_each_pair's_order": {"agree": 5, "disagree": 1}, "mean_difference": -0.466, "mean_absolute_difference_as_percent_of_the_mean_size": 21.9, "mean_absolute_difference_in_changes_between_members_as_percent_of_their_mean_size": 40.2}, "HSE06+D3(BJ) against r²SCAN+rVV10": {"on_each_member's_sign": {"agree": 3, "disagree": 0}, "on_each_pair's_order": {"agree": 3, "disagree": 0}, "mean_difference": 0.116, "mean_absolute_difference_as_percent_of_the_mean_size": 8.0, "mean_absolute_difference_in_changes_between_members_as_percent_of_their_mean_size": 36.4}}}]}